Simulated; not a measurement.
{"material": "amorphous Zr₈₆Bi₉Ti₅ oxide", "nominal_atomic_percent": {"Bi": 3.05, "O": 66.16, "Ti": 1.69, "Zr": 29.1}, "how_its_cells_were_made": "The learned potential PET-MAD-S 1.6 cooled 6 melts of about 100 atoms (starting temperature 3400 to 4100 K) at 78 to 230 K/ps, with its pressure corrected to DFT's, to 45% of their starting temperature, and then to 300 K in a few ps. VASP, in r²SCAN+rVV10 without spin, then relaxed each glass's atoms and volume at 0 K. Springs kept the hot anions from pairing. So fast a quench leaves more disorder than a real glass has, and the composition may really crystallise or unmix.", "cell": "Number 5 of 6. One cell's values scatter about the glass's.", "atoms_in_the_cell": {"Bi": 4, "O": 66, "Ti": 1, "Zr": 29}, "structure": {"method": "A learned potential's quench, last relaxed in r²SCAN+rVV10 by our DFT code.", "cubic_cell_side_angstrom": 10.866, "positions_angstrom": {"Bi": [[8.92, 2.66, 3.17], [0.55, 8.95, 1.65], [7.51, 8.62, 8.15], [8.86, 10.86, 0.53]], "O": [[8.03, 6.88, 9.59], [3.91, 1.36, 6.28], [10.03, 2.85, 6.92], [1.67, 7.85, 8.23], [6.38, 1.04, 6.23], [6.37, 4.7, 9.43], [9.12, 1.91, 10.39], [1.47, 4.61, 7.32], [5.18, 7.97, 0.82], [10.29, 4.93, 1.36], [2.56, 3.98, 2.24], [5.53, 5.02, 5.49], [0.68, 10.21, 5.38], [5.24, 2.81, 0.29], [5.4, 7.23, 9.02], [4.44, 5.41, 0.85], [4.25, 7.03, 6.83], [7.4, 3.1, 4.82], [9.71, 8.6, 7.29], [4.93, 3.39, 3.29], [8.45, 9.25, 3.81], [9.61, 5.48, 6.45], [6.43, 9.07, 5.97], [9.41, 4.83, 4.07], [6.91, 1.76, 8.6], [9.54, 7.49, 2.02], [5.78, 9.11, 3.4], [10.48, 5.85, 9.17], [3.78, 10.01, 7.49], [7.5, 3.19, 1.58], [10.82, 2.11, 1.6], [0.68, 10.33, 10.68], [4.7, 0.28, 1.5], [1.25, 10.66, 8.17], [6.98, 6.79, 4.23], [3.27, 3.65, 5.41], [2.8, 9.14, 1.89], [1.41, 6.95, 1.98], [1.53, 4.42, 10.53], [1.43, 5.35, 4.4], [10.58, 7.65, 4.43], [8.72, 0.33, 5.47], [5.94, 10.08, 9.03], [3.54, 4.67, 8.88], [2.47, 0.69, 3.76], [5.03, 3.27, 7.3], [3.59, 9.85, 10.13], [0.44, 2.83, 4.21], [0.04, 7.87, 10.68], [9.0, 9.58, 9.68], [5.27, 0.92, 3.96], [3.58, 1.73, 8.95], [0.82, 2.18, 9.38], [1.52, 1.83, 6.61], [6.87, 0.83, 0.27], [4.05, 6.75, 3.45], [7.62, 3.93, 7.19], [2.9, 7.06, 10.25], [9.45, 0.6, 7.94], [7.5, 6.31, 1.23], [3.61, 9.3, 4.97], [2.54, 1.88, 0.73], [8.83, 4.31, 10.11], [7.18, 6.39, 7.08], [7.56, 0.87, 2.87], [7.35, 9.23, 0.97]], "Ti": [[0.15, 1.46, 7.85]], "Zr": [[5.16, 0.8, 7.9], [8.19, 1.84, 6.94], [10.81, 6.14, 3.2], [5.6, 9.96, 0.16], [3.66, 8.31, 8.59], [9.43, 6.4, 0.24], [7.48, 7.96, 2.58], [2.96, 3.1, 7.42], [5.9, 1.89, 2.1], [1.63, 5.85, 9.03], [6.06, 6.28, 10.72], [2.45, 10.76, 6.08], [5.39, 5.32, 7.62], [6.97, 10.6, 4.57], [0.23, 4.22, 5.73], [7.72, 5.17, 5.32], [3.47, 4.86, 3.85], [8.65, 5.35, 8.26], [2.28, 0.53, 10.1], [10.57, 3.33, 10.85], [0.01, 9.12, 8.95], [3.44, 3.73, 0.15], [3.9, 10.24, 3.2], [5.17, 7.74, 5.1], [3.36, 7.18, 1.36], [5.26, 2.71, 5.24], [7.23, 2.86, 10.31], [9.88, 9.26, 5.36], [1.6, 2.23, 2.75]]}}, "density": {"method": "The volume that VASP's r²SCAN+rVV10 gave after the learned potential's quench.", "known_error": "It was 4% from the measured density (root mean square) in 45 oxide glasses and dense films.", "g_per_cm3": 5.94}, "thermal_conductivity": {"method": "Calculated by the harmonic theory of Allen and Feldman, in r²SCAN+rVV10 without spin, by our plane-wave PAW DFT code. That relaxed the cell's atoms again at its volume, to 0.003 eV/Å, and found its force constants by perturbation theory, at 500 eV and Γ. They were interpolated to 4×4×4 wavevectors, with the long-ranged forces of the Born charges. A mode's diffusivity sums its couplings to the others by the heat flux, and we gave that sum's delta function a Gaussian's standard deviation of 1.1 meV, which is four spacings of the lower half of the modes. The modes have Bose–Einstein statistics, and the structure is frozen at every temperature. Anharmonicity, the long free paths of sound waves, any electrons' heat and a film's interfaces are left out.", "known_error": "It usually reads low, and it failed its check on films. For about 55 bulk oxide glasses at room temperature, it gave a median 0.8 of the measured value, and 0.65 to 1.1 for eight in ten. About a quarter of those were measured as diffusivities, which we multiplied by our own heat capacities. For 19 oxide and nitride films the median was 0.8 too, but that range was 0.5 to 1.6, and it predicted the changes between one laboratory's films no better than assuming none. In–Zn and In–Ga–Zn oxides read 0.45 to 0.75, and no oxide of Hf or Zr could be checked. Other temperatures are nearly unchecked, and the cold values can be much lower still, as Si₃N₄'s was at 100 K.", "at_300_k_w_per_m_k": 0.967, "along_x_y_and_z_at_300_k_w_per_m_k": [0.997, 0.905, 0.999], "by_temperature_w_per_m_k": {"100 K": 0.457, "150 K": 0.659, "200 K": 0.802, "250 K": 0.9, "300 K": 0.967, "400 K": 1.05, "500 K": 1.09, "600 K": 1.12}}, "dielectric_response": {"method": "Perturbation theory in r²SCAN+rVV10 by our DFT code, on a shifted 2×2×2 mesh, with the ions' part from the harmonic modes at Γ. One soft mode can dominate that part in a cell.", "known_error": "These weren't themselves checked against measurements. In 356 oxide cells both constants were a median 2% above those of a method in VASP, whose static constant erred by about 25% against measured oxides. That one was 1.6 to 1.8 times too high for five of nine films with much La or Zr, and only 0.4 to 0.6 of the four highest measured constants, those of Nb₂O₅, SrTa₂O₆, LaLuO₃ and a bismuth borate.", "electronic_dielectric_constant": 4.92, "static_dielectric_constant": 28.6, "mean_born_charges_e": {"Bi": 4.38, "O": -2.65, "Ti": 4.35, "Zr": 5.28}}, "notes_on_the_results": {"remarks": ["2 of the 6 melts showed Bragg peaks at first, and ended amorphous only when cooled again, faster."]}, "run_times": ["r²SCAN+rVV10 relaxation, perturbation theory with a field and Allen–Feldman sums in our DFT code (100 atoms): 597 s on 16 vCPUs (AMD EPYC)."]}